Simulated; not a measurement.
{"formula": "Ta2TeO8", "space_group": "C2/m", "property": "electric field gradients and quadrupole couplings", "method": {"name": "r²SCAN", "program": "dft", "known_error": "In our tests on 74 crystals, 83 quadrupole couplings of various elements lay typically 10% from the measured ones, and within 25% four times in five, though small ones can be far off."}, "notes": ["The gradients are for atoms at rest. Vzz is the tensor's principal value of largest size. A coupling is the size of eQVzz/h, for the isotope's tabulated quadrupole moment Q (Stone, IAEA, INDC(NDS)-0833, 2021). A site's number counts its element's sites in the structure's order.", "Spin–orbit coupling is left out, which can move the gradients at and beside Ta and Te. In our tests it moved some heavy elements' by next to nothing, and Bi's in Bi₂Se₃ by over half.", "The remaining notes are on the crystal's structure and ground state.", "In a wide-gap oxide of Ti, V, Nb, Ta, Mo or W, the gap in r²SCAN is typically 0 to 15% below the measured edge of absorption, by our tests."], "structure": {"cell": {"a": 9.013, "b": 5.948, "c": 6.059, "beta": 98.52}, "sites": [["Ta", "4i", 0.3807, 0, 0.2969], ["Te", "2a", 0, 0, 0], ["O", "4i", 0.1634, 0, 0.2338], ["O", "4i", 0.3911, 0, 0.6044], ["O", "8j", 0.0985, 0.2249, 0.8501]], "relaxed_in": "r²SCAN", "starting_structure": "a calculated one from the Alexandria database"}, "values": {"sites": {"Ta": {"Vzz_1e21_V_per_m2": -13.3, "asymmetry": 0.05, "isotope": "181Ta", "quadrupole_coupling_size_MHz": 1018, "highest_NQR_line_MHz": 218}, "Te": {"Vzz_1e21_V_per_m2": -8.58, "asymmetry": 0.36}, "O1": {"Vzz_1e21_V_per_m2": 12.1, "asymmetry": 0.06, "Vzz_axis": "towards a neighbouring Te", "isotope": "17O", "quadrupole_coupling_size_MHz": 7.52, "highest_NQR_line_MHz": 2.25}, "O2": {"Vzz_1e21_V_per_m2": 1.28, "asymmetry": 0.56, "Vzz_axis": "at 47° to its shortest bond (to Ta)", "isotope": "17O", "quadrupole_coupling_size_MHz": 0.795, "highest_NQR_line_MHz": 0.226}, "O3": {"Vzz_1e21_V_per_m2": 11.5, "asymmetry": 0.11, "Vzz_axis": "towards a neighbouring Te", "isotope": "17O", "quadrupole_coupling_size_MHz": 7.1, "highest_NQR_line_MHz": 2.13}}}, "ground_state": {"method": "r²SCAN", "program": "dft", "energy_above_hull_meV_per_atom": 89, "magnetic_order": "none"}, "notes_on_the_results": {"notes": ["By Löwdin's projections, O1's p orbital along the axis of Vzz holds 1.48 electrons, and the two across it 1.77 each on average; O2's p orbital along the axis of Vzz holds 1.59 electrons, and the two across it 1.64 each on average; O3's p orbital along the axis of Vzz holds 1.48 electrons, and the two across it 1.77 each on average. These counts move charge from anions to cations, so they compare only between sites with like neighbours, and to about 0.03 electron. In our tests such counts followed large changes of a gradient, but not always those of about 10%."]}, "run_times": {"this_property": ["r²SCAN single point with electric field gradients (11 atoms, 245 k-points): 11 s on 4 vCPUs (AMD EPYC).", "r²SCAN single point (11 atoms, 245 k-points): 15 s on 4 vCPUs (AMD EPYC).", "Together these used 1.7 vCPU-minutes."]}}